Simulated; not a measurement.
{"formula": "Dy2S3", "space_group": "Pnma", "property": "relaxed structure and ground state", "method": {"name": "BLYP", "program": "our DFT code", "in_general": "The crystal is relaxed with density functional theory in our DFT code, a plane-wave PAW code, using BLYP, a GGA functional, with spin. DFT starts from a learned potential's guess (PET-MAD or PET-OMat) where that lies near the starting structure, and from the starting structure too where the guess goes far. A few collinear magnetic orders are tried wherever a moment survives, and the relaxation keeps the starting symmetry unless such an order lowers it. All this is at 0 K, for perfectly ordered crystals, without zero-point energy, spin–orbit coupling, a Hubbard U or long-range dispersion forces.", "caveats": ["Holding 4f in the core can leave false steps in formation energy against La and Lu, which keep it in the valence. We haven't measured them in BLYP. A frozen 4f shell overstates the lanthanides' contraction. In our r²SCAN tests against measured cells, insulators' volumes were typically 2% too large with Pr or Nd and 1 to 2% too small with Dy to Tm, against 0.5% too large with Y, La or Lu.", "Our PAW files hold the 4f electrons of Dy in the core, as those of a trivalent ion, so its 4f moments and levels are left out unless a method treats that shell by name."]}, "notes": ["Dy is calculated as trivalent, with its 4f electrons held in the core, so their moment and levels are left out. Its PAW file is pslibrary's, regenerated by Quantum ESPRESSO 7.5's atomic code with an added f projector that was set by agreement with VASP.", "Holding 4f in the core can leave false steps in formation energy against La and Lu, which keep it in the valence. We haven't measured them in BLYP. A frozen 4f shell overstates the lanthanides' contraction. In our r²SCAN tests against measured cells, insulators' volumes were typically 2% too large with Pr or Nd and 1 to 2% too small with Dy to Tm, against 0.5% too large with Y, La or Lu."], "values": {"volume_Å3_per_atom": 23.05, "density_g_per_cm3": 6.07, "formation_energy_eV_per_atom": -2.11, "band_gap_eV": 0.84, "least_direct_gap_eV": 0.91, "magnetic_order_without_4f_moments": "none"}, "structure": {"cell": {"a": 7.679, "b": 3.92, "c": 15.316}, "sites": [["Dy", "4c", 0.1125, 0.25, 0.2131], ["Dy", "4c", 0.265, 0.25, 0.9624], ["S", "4c", 0.0212, 0.25, 0.3975], ["S", "4c", 0.1697, 0.25, 0.7809], ["S", "4c", 0.3838, 0.25, 0.573]], "relaxed_in": "BLYP", "starting_structure": "a measured one from the Crystallography Open Database", "before_relaxation": {"space_group": "Pnma", "cell": {"a": 7.284, "b": 3.881, "c": 15.143}, "sites": [["Dy", "4c", 0.1406, 0.25, 0.2043], ["Dy", "4c", 0.2669, 0.25, 0.9571], ["S", "4c", 0.0093, 0.25, 0.3921], ["S", "4c", 0.1499, 0.25, 0.7816], ["S", "4c", 0.3754, 0.25, 0.567]]}}, "measured": ["Measured at an unlisted temperature: a = 7.284 Å, b = 3.881 Å and c = 15.143 Å (Meetsma et al., Acta Crystallographica C, 1991; COD 2000171). The relaxed volume is 7.7% larger. In the measured cell, the relaxed fractional coordinates put every atom within 0.25 Å of its measured place."], "notes_on_the_results": {"notes": ["Relaxed Dy₂S₃: space group Pnma, 20 atoms in the primitive cell, 23.05 Å³ per atom, 6.07 g/cm³", "Neighbours: Dy1 has 8 S (7 at 2.78 to 2.92 and 1 at 3.57 Å). Dy2 has 7 S at 2.74 to 2.98 Å. S1 has 5 Dy (2 at 2.74, 2 at 2.91 and 1 at 3.57 Å). S2 has 5 Dy (2 at 2.78, 1 at 2.87 and 2 at 2.92 Å). S3 has 5 Dy (2 at 2.83, 2 at 2.91 and 1 at 2.98 Å). The shortest Dy–Dy distance is 3.92 Å.", "Formation energy: −2.110 eV per atom, from hcp Dy (space group P6_3/mmc) and orthorhombic S₈ (space group Fddd).", "Magnetism: no moments survive from a start with parallel spins. Dy's 4f moment is left out, since its 4f electrons are held in the core.", "Band gap (BLYP): 0.84 eV, indirect, from a point near k = (0.42, 0, 0) to Γ. The least direct gap is 0.91 eV, at Γ. Here k is in the reciprocal axes of the conventional cell."]}, "run_times": {"this_calculation": ["The learned potential PET-OMat, first guess at the structure, which DFT may not use (20 atoms): 9 s on 4 vCPUs (Intel Xeon).", "Our DFT code, BLYP single point, 3 runs (20 atoms): from 29 s (80 k-points) to 35 s (96 k-points) on 4 vCPUs (Intel Xeon), summing to 95 s.", "Our DFT code, BLYP relaxation (20 atoms, 40 k-points, 11 steps): 4.4 min on 4 vCPUs (Intel Xeon).", "Our DFT code, BLYP relaxation (20 atoms, 40 k-points, 2 steps): 6 s on 16 vCPUs (AMD EPYC).", "Our DFT code, BLYP single point with band energies (20 atoms, 60 k-points, bands at 86 k-points): 9 s on 16 vCPUs (AMD EPYC).", "Our DFT code, BLYP single point with band energies, 2 runs (20 atoms, 60 k-points): 20 s (bands at 8 k-points) and 23 s (bands at 9 k-points) on 4 vCPUs (Intel Xeon).", "Together these used 31 vCPU-minutes."]}}